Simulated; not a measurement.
{"series": "Si on N's site in AlN, at each charge, as a scatterer of heat", "what_changes": "the charge", "about": "These values are gathered from the members' own records, and the series may have further members that aren't given here. A pair of members is compared in the methods that have both. The methods disagree on it if two put it in opposite orders, each by more than any stated margin, and it's otherwise too close to tell if one is within that margin. Signs are counted likewise. A percentage is null where the mean size is within the margin. Agreement between methods doesn't show that they're right.", "quantities": [{"quantity": "the thermal resistivity that 1e20 defects per cm³ add at 300 K, in m K/kW", "methods_and_checks": ["Each value is from VASP's force constants in that method, our T-matrix for one defect, and phono3py's Boltzmann equation, with our own sum over the three lowest branches. HSE06 and PBEsol take part of their force constants from r²SCAN, so the three aren't independent. Scattering by free carriers is left out, and for dopants that give them the measured added resistivity is typically four times r²SCAN's. For other impurities r²SCAN's is typically off by a factor of 1.6, either way. Both missed our pass mark of 1.5. Defects nearly always lower the conductivity, so the tally of signs says little here."], "members": [{"member": "a charge of +1", "r²SCAN": 8.33, "PBEsol": 11.2}, {"member": "a charge of −1", "r²SCAN": 4.18, "HSE06": 4.3, "PBEsol": 5.14}], "agreement": {"all methods": {"on_each_member's_sign": {"agree": 2, "disagree": 0}, "on_each_pair's_order": {"agree": 1, "disagree": 0}}, "PBEsol against r²SCAN": {"on_each_member's_sign": {"agree": 2, "disagree": 0}, "on_each_pair's_order": {"agree": 1, "disagree": 0}, "mean_difference": 1.91, "mean_absolute_difference_as_percent_of_the_mean_size": 30.6, "mean_absolute_difference_in_changes_between_members_as_percent_of_their_mean_size": 46.0}}}, {"quantity": "the fall in the conductivity, as a mean over directions, at 300 K with 1e20 defects per cm³, in per cent", "methods_and_checks": ["Each value is from VASP's force constants in that method, our T-matrix for one defect, and phono3py's Boltzmann equation, with our own sum over the three lowest branches. HSE06 and PBEsol take part of their force constants from r²SCAN, so the three aren't independent. Scattering by free carriers is left out, and for dopants that give them the measured added resistivity is typically four times r²SCAN's. For other impurities r²SCAN's is typically off by a factor of 1.6, either way. Both missed our pass mark of 1.5. Defects nearly always lower the conductivity, so the tally of signs says little here."], "members": [{"member": "a charge of +1", "r²SCAN": 73.9, "PBEsol": 77.5}, {"member": "a charge of −1", "r²SCAN": 58.6, "HSE06": 59.0, "PBEsol": 61.3}], "agreement": {"margin": 1.0, "all methods": {"on_each_member's_sign": {"agree": 2, "disagree": 0}, "on_each_pair's_order": {"agree": 1, "disagree": 0}}, "PBEsol against r²SCAN": {"on_each_member's_sign": {"agree": 2, "disagree": 0}, "on_each_pair's_order": {"agree": 1, "disagree": 0}, "mean_difference": 3.15, "mean_absolute_difference_as_percent_of_the_mean_size": 4.8, "mean_absolute_difference_in_changes_between_members_as_percent_of_their_mean_size": 5.9}}}, {"quantity": "the guest's mean stiffness against being moved alone, as a change in per cent from that of the atom that it replaces", "methods_and_checks": ["Each value is from VASP's force constants in that method, our T-matrix for one defect, and phono3py's Boltzmann equation, with our own sum over the three lowest branches. HSE06 and PBEsol take part of their force constants from r²SCAN, so the three aren't independent. Scattering by free carriers is left out, and for dopants that give them the measured added resistivity is typically four times r²SCAN's. For other impurities r²SCAN's is typically off by a factor of 1.6, either way. Both missed our pass mark of 1.5."], "members": [{"member": "a charge of +1", "r²SCAN": -35.0, "PBEsol": -36.0}, {"member": "a charge of −1", "r²SCAN": 9.0, "HSE06": 8.0, "PBEsol": 6.0}], "agreement": {"margin": 2.0, "all methods": {"on_each_member's_sign": {"agree": 2, "disagree": 0}, "on_each_pair's_order": {"agree": 1, "disagree": 0}}, "PBEsol against r²SCAN": {"on_each_member's_sign": {"agree": 2, "disagree": 0}, "on_each_pair's_order": {"agree": 1, "disagree": 0}, "mean_difference": -2.0, "mean_absolute_difference_as_percent_of_the_mean_size": 9.1, "mean_absolute_difference_in_changes_between_members_as_percent_of_their_mean_size": 4.5}}}]}